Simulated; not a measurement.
{"formula": "Mg30CoNbO32", "space_group": "P4/mmm", "property": "electric field gradients and quadrupole couplings", "method": {"name": "r²SCAN+U (U = 2.3 eV on Co)", "program": "dft", "known_error": "In our tests on 74 crystals, none a known magnet or with a U, 83 quadrupole couplings lay typically 10% from the measured ones, but small ones can be far off, and in four salts with nearly degenerate d orbitals Fe's Mössbauer splittings were mostly 1.6 to 3 times too large."}, "notes": ["The gradients are for atoms at rest. Vzz is the tensor's principal value of largest size. A coupling is the size of eQVzz/h, for the isotope's tabulated quadrupole moment Q (Stone, IAEA, INDC(NDS)-0833, 2021). A site's number counts its element's sites in the structure's order.", "The gradients are those of the magnetic state, whose order, uneven filling of the orbitals or slight distortion can give a site a gradient or an asymmetry that the structure's symmetry forbids. Where it makes a site's atoms differ, the largest is given. An NQR line leaves out the hyperfine field of that order, which would split it.", "The remaining notes are on the crystal's structure and ground state.", "r²SCAN+U can choose the wrong magnetic order, or give one to a crystal that really has none."], "caution": "Some of these results are doubtful; see the notes after them.", "structure": {"cell": {"a": 8.445, "c": 8.468}, "sites": [["Mg", "1a", 0, 0, 0], ["Mg", "1c", 0.5, 0.5, 0], ["Mg", "2e", 0, 0.5, 0.5], ["Mg", "2f", 0, 0.5, 0], ["Mg", "4j", 0.2485, 0.2485, 0], ["Mg", "4k", 0.2413, 0.2413, 0.5], ["Mg", "8s", 0.2469, 0, 0.2514], ["Mg", "8t", 0.2463, 0.5, 0.246], ["Co", "1b", 0, 0, 0.5], ["Nb", "1d", 0.5, 0.5, 0.5], ["O", "2g", 0, 0, 0.2381], ["O", "2h", 0.5, 0.5, 0.2408], ["O", "4i", 0, 0.5, 0.2485], ["O", "4l", 0.2518, 0, 0], ["O", "4m", 0.2629, 0, 0.5], ["O", "4n", 0.2497, 0.5, 0], ["O", "4o", 0.2496, 0.5, 0.5], ["O", "8r", 0.2505, 0.2505, 0.2511]], "relaxed_in": "r²SCAN+U (U = 2.3 eV on Co)", "starting_structure": "a calculated one from the Materials Project"}, "values": {"sites": {"Mg1": {"Vzz_1e21_V_per_m2": -1.55, "asymmetry": 0.0, "isotope": "25Mg", "quadrupole_coupling_size_MHz": 7.44, "highest_NQR_line_MHz": 2.23}, "Mg2": {"Vzz_1e21_V_per_m2": -0.57, "asymmetry": 0.0, "isotope": "25Mg", "quadrupole_coupling_size_MHz": 2.73, "highest_NQR_line_MHz": 0.819}, "Mg3": {"Vzz_1e21_V_per_m2": -1.87, "asymmetry": 0.23, "isotope": "25Mg", "quadrupole_coupling_size_MHz": 9.01, "highest_NQR_line_MHz": 2.68}, "Mg4": {"Vzz_1e21_V_per_m2": -0.22, "asymmetry": 0.87, "isotope": "25Mg", "quadrupole_coupling_size_MHz": 1.06, "highest_NQR_line_MHz": 0.288}, "Mg5": {"Vzz_1e21_V_per_m2": 0.24, "asymmetry": 0.32, "isotope": "25Mg", "quadrupole_coupling_size_MHz": 1.14, "highest_NQR_line_MHz": 0.337}, "Mg6": {"Vzz_1e21_V_per_m2": 0.45, "asymmetry": 0.53, "isotope": "25Mg", "quadrupole_coupling_size_MHz": 2.17, "highest_NQR_line_MHz": 0.619}, "Mg7": {"Vzz_1e21_V_per_m2": -0.25, "asymmetry": 0.07, "isotope": "25Mg", "quadrupole_coupling_size_MHz": 1.2, "highest_NQR_line_MHz": 0.359}, "Mg8": {"Vzz_1e21_V_per_m2": 0.25, "asymmetry": 0.56, "isotope": "25Mg", "quadrupole_coupling_size_MHz": 1.21, "highest_NQR_line_MHz": 0.345}, "Co": {"Vzz_1e21_V_per_m2": -0.92, "asymmetry": 0.0, "isotope": "59Co", "quadrupole_coupling_size_MHz": 9.31, "highest_NQR_line_MHz": 1.99}, "Nb": {"Vzz_1e21_V_per_m2": -8.95, "asymmetry": 0.0, "Vzz_axis": "along c (towards a neighbouring O)", "isotope": "93Nb", "quadrupole_coupling_size_MHz": 69.2, "highest_NQR_line_MHz": 11.5}, "O1": {"Vzz_1e21_V_per_m2": 0.6, "asymmetry": 0.0, "isotope": "17O", "quadrupole_coupling_size_MHz": 0.371, "highest_NQR_line_MHz": 0.111}, "O2": {"Vzz_1e21_V_per_m2": 1.52, "asymmetry": 0.0, "isotope": "17O", "quadrupole_coupling_size_MHz": 0.941, "highest_NQR_line_MHz": 0.282}, "O3": {"Vzz_1e21_V_per_m2": 0.23, "asymmetry": 0.51, "isotope": "17O", "quadrupole_coupling_size_MHz": 0.144, "highest_NQR_line_MHz": 0.041}, "O4": {"Vzz_1e21_V_per_m2": -0.37, "asymmetry": 0.78, "isotope": "17O", "quadrupole_coupling_size_MHz": 0.228, "highest_NQR_line_MHz": 0.062}, "O5": {"Vzz_1e21_V_per_m2": 0.67, "asymmetry": 0.13, "isotope": "17O", "quadrupole_coupling_size_MHz": 0.415, "highest_NQR_line_MHz": 0.124}, "O6": {"Vzz_1e21_V_per_m2": 0.24, "asymmetry": 0.61, "isotope": "17O", "quadrupole_coupling_size_MHz": 0.146, "highest_NQR_line_MHz": 0.041}, "O7": {"Vzz_1e21_V_per_m2": -1.48, "asymmetry": 0.53, "isotope": "17O", "quadrupole_coupling_size_MHz": 0.918, "highest_NQR_line_MHz": 0.262}, "O8": {"Vzz_1e21_V_per_m2": 0.21, "asymmetry": 0.67, "isotope": "17O", "quadrupole_coupling_size_MHz": 0.132, "highest_NQR_line_MHz": 0.037}}}, "ground_state": {"method": "r²SCAN+U", "program": "dft", "energy_above_hull_meV_per_atom": 69, "magnetic_order": "ferrimagnetic"}, "notes_on_the_results": {"notes": ["By Löwdin's projections, Nb's d orbitals hold 3.75 electrons, and dxy + dx²−y² − (dxz + dyz)/2 − dz² is −0.70, with z along the axis of Vzz. These counts move charge from anions to cations, so they compare only between sites with like neighbours, and to about 0.03 electron. A positive imbalance makes Vzz more positive, but uneven p orbitals, which aren't counted, often outweigh it.", "Where the asymmetry is near 1, Vzz's sign and axis say little.", "The remaining notes are on the crystal's structure and ground state.", "The lowest calculated mixture of competing phases rests on the fitted energy of Co, with which that metal's compounds are usually off by 0.1 eV for each of its atoms, and seldom by over 0.3. Alloys and other metal-rich compounds of Co are left out in r²SCAN+U, and one of them might lower the mixture.", "The crystal has moments on Nb, which has no U, and in our tests on such compounds the gap in r²SCAN+U was typically a third of HSE06's."]}, "run_times": {"this_property": ["r²SCAN+U single point with electric field gradients (64 atoms, 150 k-points, spin-polarised): 2.6 min on 16 vCPUs (Intel Xeon).", "r²SCAN+U single point (64 atoms, 150 k-points, spin-polarised): 3.0 min on 16 vCPUs (Intel Xeon).", "Together these used 89 vCPU-minutes."]}}